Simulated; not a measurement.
{"formula": "Li3In2(PO4)3", "space_group": "R-3", "property": "Seebeck coefficient against doping and temperature", "of": {"carriers": "holes"}, "method": {"name": "Boltzmann equation at a constant relaxation time, on r²SCAN's bands with spin–orbit coupling", "program": "The DFT code and BoltzTraP2 26.3.1", "known_error": "In our only tests with gaps over 1 eV in r²SCAN, on three oxides and TiCoSb, whose gaps reach 2.2 eV, it fell short of all 14 measured coefficients, typically by a third."}, "notes": ["BoltzTraP2 interpolated the bands from 48 k-points that symmetry leaves distinct, and misses further points near the edges by about 4 meV.", "Each mass is that of one parabolic band with as many holes and the same conductivity or Seebeck coefficient.", "The values without an axis are for grains of all orientations side by side.", "While one sign of carrier conducts, the coefficient depends on how the relaxation time changes with energy, and not on its length. The second set of values has scattering in proportion to the density of states, which in doped crystals missed measurements by more, nearly always falling short, and sometimes had the wrong sign.", "Doping only moves the Fermi level in the static crystal's bands, which is crude at 10²¹ per cm³. Phonon drag and polarons are left out, and whether the crystal can be so doped or so heated isn't calculated.", "The remaining notes are on the crystal's structure and ground state.", "The gap in r²SCAN is typically 20 to 30% too narrow, by our tests."], "caution": "Some of these results are doubtful; see the notes after them.", "values": {"net_doping_per_cm3": [1e+18, 1e+19, 1e+20, 1e+21], "seebeck_coefficient_microvolt_per_K": {"300 K": [748, 550, 352, 154], "600 K": [810, 612, 414, 216], "900 K": [854, 656, 458, 261]}, "seebeck_coefficient_with_scattering_by_density_of_states_microvolt_per_K": {"300 K": [727, 529, 330, 133], "600 K": [800, 602, 403, 208], "900 K": [855, 657, 458, 264]}, "seebeck_coefficient_by_axis_microvolt_per_K": {"a": {"300 K": [756, 558, 359, 162], "600 K": [814, 615, 417, 219], "900 K": [852, 654, 456, 258]}, "c": {"300 K": [738, 540, 341, 142], "600 K": [806, 607, 409, 213], "900 K": [857, 659, 461, 266]}}, "conductivity_over_relaxation_time_1e18_per_ohm_m_s": {"300 K": [0.0025, 0.025, 0.25, 2.1], "600 K": [0.0014, 0.014, 0.14, 1.2], "900 K": [0.00097, 0.0097, 0.096, 0.91]}, "conductivity_over_relaxation_time_by_axis_1e18_per_ohm_m_s": {"a": {"300 K": [0.0022, 0.022, 0.21, 1.8], "600 K": [0.0012, 0.012, 0.12, 1.1], "900 K": [0.00087, 0.0087, 0.086, 0.81]}, "c": {"300 K": [0.0033, 0.033, 0.32, 2.6], "600 K": [0.0017, 0.017, 0.16, 1.5], "900 K": [0.0012, 0.012, 0.12, 1.1]}}, "fermi_level_below_the_valence_band_top_eV": {"300 K": [-0.19, -0.13, -0.07, 0.0], "600 K": [-0.42, -0.3, -0.18, -0.05], "900 K": [-0.66, -0.49, -0.31, -0.12]}, "conductivity_mass_in_electron_masses": {"300 K": [11, 11, 11, 13], "600 K": [21, 21, 21, 23], "900 K": [29, 29, 29, 31]}, "seebeck_mass_in_electron_masses": {"300 K": [7.2, 7.2, 7.1, 6.3], "600 K": [5.8, 5.8, 5.8, 5.5], "900 K": [5.5, 5.5, 5.4, 5.3]}, "highest_power_factor_over_relaxation_time_1e10_W_per_m_K2_s": {"300 K": 5.3, "600 K": 5.8, "900 K": 6.2}, "doping_at_that_power_factor_per_cm3": {"300 K": 6e+20, "600 K": 1e+21, "900 K": 1e+21}, "seebeck_coefficient_at_that_power_factor_microvolt_per_K": {"300 K": 196, "600 K": 216, "900 K": 261}, "gap_of_these_bands_eV": 4.75}, "structure": {"cell": {"a": 8.535, "c": 23.322}, "sites": [["Li", "18f", 0.0193, 0.3781, 0.2137], ["In", "6c", 0, 0, 0.1544], ["In", "6c", 0, 0, 0.3539], ["P", "18f", 0.0007, 0.7033, 0.2489], ["O", "18f", 0.0051, 0.7988, 0.3033], ["O", "18f", 0.0652, 0.8388, 0.5878], ["O", "18f", 0.0783, 0.5684, 0.8654], ["O", "18f", 0.0931, 0.5645, 0.563]], "relaxed_in": "r²SCAN", "starting_structure": "a calculated one from the Materials Project"}, "ground_state": {"method": "r²SCAN", "program": "dft", "energy_above_hull_meV_per_atom": 8, "magnetic_order": "none"}, "notes_on_the_results": {"notes": ["The holes are so heavy that they may hop rather than move in bands, which the calculation assumes.", "The bands have a gap of 4.75 eV, against a gap of 4.75 eV without spin–orbit coupling.", "Within 0.3 eV of their top, the valence bands have maxima at the zone-boundary point k = (0, 0.5, 1) (one valley), at Γ (one valley, 0.04 eV lower), at the zone-boundary point k = (0, 0.5, 1) (one valley, 0.05 eV lower), at the zone-boundary point k = (0, 0, 1.5) (one valley, shared by 3 bands, 0.13 eV lower) and further off at other points. Here k is in the reciprocal axes of the conventional cell. Valleys with a barrier of under 15 meV between them count as one.", "The highest power factor is sought among the dopings of 10¹⁷ to 10²¹ per cm³ that give the coefficient the carriers' own sign, and leave the Fermi level within 0.5 eV of the gap. At 600 and 900 K it is still rising at one of those limits."]}, "run_times": {"this_property": ["r²SCAN+SOC single point with band energies, 3 runs (40 atoms, 25 k-points): from 14 s (bands at 3 k-points) to 2.0 min (bands at 67 k-points) on 16 vCPUs (Intel Xeon), summing to 3.0 min.", "BoltzTraP2, band interpolation and Boltzmann transport (40 atoms, 20 bands, 48 irreducible k-points): 4 s on 4 vCPUs (AMD EPYC).", "BoltzTraP2, band interpolation and search for valleys (40 atoms, 20 bands, 48 irreducible k-points): 2 s on 4 vCPUs (AMD EPYC).", "Together these used 48 vCPU-minutes."]}}